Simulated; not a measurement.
{"material": "amorphous B₁O₀.₃₃N₀.₇₈ on GaN", "family": "amorphous insulators on GaN and silicon carbide", "design": {"channel": "GaN", "host": "B", "guest": null, "share": 0.1, "nitrogen": 0.7}, "what": "one periodic stack of amorphous B₁O₀.₃₃N₀.₇₈ and GaN(0001), with two interfaces", "formula": "Ga120B75H18N183O27", "method": "Quenched from the melt with the learned potential PET-MAD, and partly relaxed in r²SCAN with the channel's inner planes held. The barriers use this stack's line-up, HSE06 edges for the channel, and dielectric-dependent PBE0 edges for the vibrating glass. The channel is two mirrored halves, whose backs are capped with hydrogen and face each other across a gap.", "check_against_measurements": {"summary": "Barriers for holes were compared with 18 photoemission values from three groups, mostly of simple oxides on GaN. A change of insulator within one group's values was 0.63 eV off, against 1.03 eV for predicting no change, but among the metal oxides alone it was hardly better than predicting no change. Barriers for electrons failed the same check (1.6 eV off, no better than no change), and oxynitrides, the interface's own dipole and the other properties are unchecked.", "properties": {"barrier for holes": {"bar": "missed, with an error in a change of 0.63 eV, where 0.5 was allowed and predicting no change gives 1.03", "least_change_taken_as_resolved": "0.65 eV"}}, "failed": {"barrier for electrons": "an error in a change of 1.63 eV, against a bar of 0.50 and 1.60 for predicting no change"}}, "known_limit": "Against 12 measured cases on GaN and SiC, ten of this method's conduction edges were within about 0.8 eV, as often high as low. MgO's was about 3 eV too low, and that of an oxide of Al and Ti 1.5 eV too high. So a change in the barrier for electrons between insulators was no better than predicting none.", "caveats": ["By our own rule, a cell is partly crystallised if its cations' strongest Bragg peak is over half a perfect crystal's. Glassy ones have 0.15 to 0.4 of it, and some lie between.", "The hybrid's gaps of these glasses can miss those of real films by about 2 eV either way. Silica's is 9.9 eV against a measured 8.9 (Afanas'ev and Stesmans, 2000), and MgO's barriers on GaN are 2.3 eV for holes and 0.1 for electrons, against a measured 1.2 and 2.8 (Supardan and colleagues, 2019)."], "quench_ps": 13.8, "partly_crystallised": false, "strongest_bragg_peak_of_the_cations": 0.135, "barriers_ev": {"electrons": null, "holes": null}, "r2scan_gap_at_one_k_point_ev": 0.043, "largest_force_left_ev_angstrom": 0.727, "structure_from_learned_potential": {"lattice_angstrom": [[9.567, 5.524, 0.0], [-9.567, 5.524, 0.0], [0.0, 0.0, 48.904]], "sites_fractional": [["Ga", 0.9919, 0.5138, 0.5727], ["Ga", 0.1745, 0.8373, 0.5726], ["Ga", 0.0068, 0.0013, 0.5763], ["Ga", 0.1664, 0.3386, 0.5704], ["Ga", 0.3313, 0.6653, 0.5712], ["Ga", 0.3276, 0.1675, 0.573], ["Ga", 0.5038, 0.4996, 0.5655], ["Ga", 0.6701, 0.8361, 0.5713], ["Ga", 0.499, 0.9983, 0.5738], ["Ga", 0.6707, 0.3368, 0.5739], ["Ga", 0.8453, 0.6708, 0.5753], ["Ga", 0.8485, 0.1771, 0.58], ["N", 0.1672, 0.666, 0.5594], ["N", 0.3384, 0.0051, 0.5602], ["N", 0.1615, 0.1699, 0.5599], ["N", 0.3365, 0.5005, 0.5591], ["N", 0.5013, 0.8336, 0.5595], ["N", 0.4994, 0.33, 0.5605], ["N", 0.6715, 0.668, 0.5609], ["N", 0.839, 0.0064, 0.5636], ["N", 0.6731, 0.1661, 0.5645], ["N", 0.8252, 0.4996, 0.5577], ["N", 0.0058, 0.8366, 0.5608], ["N", 0.9996, 0.3436, 0.5619], ["Ga", 0.1658, 0.6662, 0.5198], ["Ga", 0.3339, 0.0001, 0.5203], ["Ga", 0.1653, 0.1659, 0.5202], ["Ga", 0.3322, 0.5, 0.5187], ["Ga", 0.5001, 0.8339, 0.5197], ["Ga", 0.5002, 0.3305, 0.5196], ["Ga", 0.67, 0.6685, 0.5196], ["Ga", 0.8361, 0.003, 0.5217], ["Ga", 0.6686, 0.1666, 0.522], ["Ga", 0.8323, 0.5001, 0.5193], ["Ga", 0.0004, 0.8337, 0.5209], ["Ga", 0.998, 0.3342, 0.521], ["N", 0.0, 0.5, 0.5075], ["N", 0.1667, 0.8333, 0.5075], ["N", 0.0, 0.0, 0.5075], ["N", 0.1667, 0.3333, 0.5075], ["N", 0.3333, 0.6667, 0.5075], ["N", 0.3333, 0.1667, 0.5075], ["N", 0.5, 0.5, 0.5075], ["N", 0.6667, 0.8333, 0.5075], ["N", 0.5, 0.0, 0.5075], ["N", 0.6667, 0.3333, 0.5075], ["N", 0.8333, 0.6667, 0.5075], ["N", 0.8333, 0.1667, 0.5075], ["Ga", 0.0, 0.5, 0.4675], ["Ga", 0.1667, 0.8333, 0.4675], ["Ga", 0.0, 0.0, 0.4675], ["Ga", 0.1667, 0.3333, 0.4675], ["Ga", 0.3333, 0.6667, 0.4675], ["Ga", 0.3333, 0.1667, 0.4675], ["Ga", 0.5, 0.5, 0.4675], ["Ga", 0.6667, 0.8333, 0.4675], ["Ga", 0.5, 0.0, 0.4675], ["Ga", 0.6667, 0.3333, 0.4675], ["Ga", 0.8333, 0.6667, 0.4675], ["Ga", 0.8333, 0.1667, 0.4675], ["N", 0.1667, 0.6667, 0.4544], ["N", 0.3333, 1.0, 0.4544], ["N", 0.1667, 0.1667, 0.4544], ["N", 0.3333, 0.5, 0.4544], ["N", 0.5, 0.8333, 0.4544], ["N", 0.5, 0.3333, 0.4544], ["N", 0.6667, 0.6667, 0.4544], ["N", 0.8333, 1.0, 0.4544], ["N", 0.6667, 0.1667, 0.4544], ["N", 0.8333, 0.5, 0.4544], ["N", 0.0, 0.8333, 0.4544], ["N", 1.0, 0.3333, 0.4544], ["Ga", 0.1667, 0.6667, 0.4144], ["Ga", 0.3333, 1.0, 0.4144], ["Ga", 0.1667, 0.1667, 0.4144], ["Ga", 0.3333, 0.5, 0.4144], ["Ga", 0.5, 0.8333, 0.4144], ["Ga", 0.5, 0.3333, 0.4144], ["Ga", 0.6667, 0.6667, 0.4144], ["Ga", 0.8333, 1.0, 0.4144], ["Ga", 0.6667, 0.1667, 0.4144], ["Ga", 0.8333, 0.5, 0.4144], ["Ga", 0.0, 0.8333, 0.4144], ["Ga", 1.0, 0.3333, 0.4144], ["N", 0.0, 0.5, 0.4013], ["N", 0.1667, 0.8333, 0.4013], ["N", 0.0, 0.0, 0.4013], ["N", 0.1667, 0.3333, 0.4013], ["N", 0.3333, 0.6667, 0.4013], ["N", 0.3333, 0.1667, 0.4013], ["N", 0.5, 0.5, 0.4013], ["N", 0.6667, 0.8333, 0.4013], ["N", 0.5, 0.0, 0.4013], ["N", 0.6667, 0.3333, 0.4013], ["N", 0.8333, 0.6667, 0.4013], ["N", 0.8333, 0.1667, 0.4013], ["Ga", 0.0, 0.5, 0.3613], ["Ga", 0.1667, 0.8333, 0.3613], ["Ga", 0.0, 0.0, 0.3613], ["Ga", 0.1667, 0.3333, 0.3613], ["Ga", 0.3333, 0.6667, 0.3613], ["Ga", 0.3333, 0.1667, 0.3613], ["Ga", 0.5, 0.5, 0.3613], ["Ga", 0.6667, 0.8333, 0.3613], ["Ga", 0.5, 0.0, 0.3613], ["Ga", 0.6667, 0.3333, 0.3613], ["Ga", 0.8333, 0.6667, 0.3613], ["Ga", 0.8333, 0.1667, 0.3613], ["N", 0.1667, 0.6667, 0.3482], ["N", 0.3333, 1.0, 0.3482], ["N", 0.1667, 0.1667, 0.3482], ["N", 0.3333, 0.5, 0.3482], ["N", 0.5, 0.8333, 0.3482], ["N", 0.5, 0.3333, 0.3482], ["N", 0.6667, 0.6667, 0.3482], ["N", 0.8333, 1.0, 0.3482], ["N", 0.6667, 0.1667, 0.3482], ["N", 0.8333, 0.5, 0.3482], ["N", 0.0, 0.8333, 0.3482], ["N", 1.0, 0.3333, 0.3482], ["H", 0.3333, 1.0, 0.3274], ["H", 0.1667, 0.1667, 0.3274], ["H", 0.3333, 0.5, 0.3274], ["H", 0.5, 0.8333, 0.3274], ["H", 0.6667, 0.6667, 0.3274], ["H", 0.6667, 0.1667, 0.3274], ["H", 0.8333, 0.5, 0.3274], ["H", 0.0, 0.8333, 0.3274], ["H", 1.0, 0.3333, 0.3274], ["Ga", 0.0019, 0.4998, 0.0068], ["Ga", 0.1616, 0.8292, 0.0002], ["Ga", 0.0006, 0.9973, 0.001], ["Ga", 0.1693, 0.33, 0.0072], ["Ga", 0.3284, 0.6558, 0.9999], ["Ga", 0.3257, 0.1638, 0.0015], ["Ga", 0.5073, 0.493, 0.0028], ["Ga", 0.6621, 0.8319, 0.9977], ["Ga", 0.4975, 0.9967, 0.0017], ["Ga", 0.6657, 0.328, 0.0043], ["Ga", 0.843, 0.6682, 0.9982], ["Ga", 0.828, 0.168, 0.9993], ["N", 0.1682, 0.6649, 0.0142], ["N", 0.329, 0.9972, 0.0123], ["N", 0.1606, 0.1621, 0.0162], ["N", 0.3399, 0.4949, 0.0135], ["N", 0.4935, 0.8241, 0.013], ["N", 0.4983, 0.3252, 0.0151], ["N", 0.6716, 0.6663, 0.0104], ["N", 0.8307, 0.0002, 0.0107], ["N", 0.6645, 0.1625, 0.0147], ["N", 0.8332, 0.4976, 0.0136], ["N", 0.998, 0.8314, 0.0142], ["N", 0.0011, 0.3311, 0.013], ["Ga", 0.1687, 0.6686, 0.0542], ["Ga", 0.3327, 0.9995, 0.0531], ["Ga", 0.1658, 0.1644, 0.0553], ["Ga", 0.3355, 0.5013, 0.0543], ["Ga", 0.4997, 0.8321, 0.053], ["Ga", 0.499, 0.3317, 0.0546], ["Ga", 0.6688, 0.6683, 0.0525], ["Ga", 0.8329, 0.9997, 0.0523], ["Ga", 0.6663, 0.1654, 0.0543], ["Ga", 0.8325, 0.501, 0.0543], ["Ga", 0.9998, 0.833, 0.0535], ["Ga", 0.9986, 0.3315, 0.0547], ["N", 0.0, 0.5, 0.0662], ["N", 0.1667, 0.8333, 0.0662], ["N", 0.0, 0.0, 0.0662], ["N", 0.1667, 0.3333, 0.0662], ["N", 0.3333, 0.6667, 0.0662], ["N", 0.3333, 0.1667, 0.0662], ["N", 0.5, 0.5, 0.0662], ["N", 0.6667, 0.8333, 0.0662], ["N", 0.5, 0.0, 0.0662], ["N", 0.6667, 0.3333, 0.0662], ["N", 0.8333, 0.6667, 0.0662], ["N", 0.8333, 0.1667, 0.0662], ["Ga", 0.0, 0.5, 0.1062], ["Ga", 0.1667, 0.8333, 0.1062], ["Ga", 0.0, 0.0, 0.1062], ["Ga", 0.1667, 0.3333, 0.1062], ["Ga", 0.3333, 0.6667, 0.1062], ["Ga", 0.3333, 0.1667, 0.1062], ["Ga", 0.5, 0.5, 0.1062], ["Ga", 0.6667, 0.8333, 0.1062], ["Ga", 0.5, 0.0, 0.1062], ["Ga", 0.6667, 0.3333, 0.1062], ["Ga", 0.8333, 0.6667, 0.1062], ["Ga", 0.8333, 0.1667, 0.1062], ["N", 0.1667, 0.6667, 0.1193], ["N", 0.3333, 1.0, 0.1193], ["N", 0.1667, 0.1667, 0.1193], ["N", 0.3333, 0.5, 0.1193], ["N", 0.5, 0.8333, 0.1193], ["N", 0.5, 0.3333, 0.1193], ["N", 0.6667, 0.6667, 0.1193], ["N", 0.8333, 1.0, 0.1193], ["N", 0.6667, 0.1667, 0.1193], ["N", 0.8333, 0.5, 0.1193], ["N", 0.0, 0.8333, 0.1193], ["N", 1.0, 0.3333, 0.1193], ["Ga", 0.1667, 0.6667, 0.1593], ["Ga", 0.3333, 1.0, 0.1593], ["Ga", 0.1667, 0.1667, 0.1593], ["Ga", 0.3333, 0.5, 0.1593], ["Ga", 0.5, 0.8333, 0.1593], ["Ga", 0.5, 0.3333, 0.1593], ["Ga", 0.6667, 0.6667, 0.1593], ["Ga", 0.8333, 1.0, 0.1593], ["Ga", 0.6667, 0.1667, 0.1593], ["Ga", 0.8333, 0.5, 0.1593], ["Ga", 0.0, 0.8333, 0.1593], ["Ga", 1.0, 0.3333, 0.1593], ["N", 0.0, 0.5, 0.1724], ["N", 0.1667, 0.8333, 0.1724], ["N", 0.0, 0.0, 0.1724], ["N", 0.1667, 0.3333, 0.1724], ["N", 0.3333, 0.6667, 0.1724], ["N", 0.3333, 0.1667, 0.1724], ["N", 0.5, 0.5, 0.1724], ["N", 0.6667, 0.8333, 0.1724], ["N", 0.5, 0.0, 0.1724], ["N", 0.6667, 0.3333, 0.1724], ["N", 0.8333, 0.6667, 0.1724], ["N", 0.8333, 0.1667, 0.1724], ["Ga", 0.0, 0.5, 0.2124], ["Ga", 0.1667, 0.8333, 0.2124], ["Ga", 0.0, 0.0, 0.2124], ["Ga", 0.1667, 0.3333, 0.2124], ["Ga", 0.3333, 0.6667, 0.2124], ["Ga", 0.3333, 0.1667, 0.2124], ["Ga", 0.5, 0.5, 0.2124], ["Ga", 0.6667, 0.8333, 0.2124], ["Ga", 0.5, 0.0, 0.2124], ["Ga", 0.6667, 0.3333, 0.2124], ["Ga", 0.8333, 0.6667, 0.2124], ["Ga", 0.8333, 0.1667, 0.2124], ["N", 0.1667, 0.6667, 0.2255], ["N", 0.3333, 1.0, 0.2255], ["N", 0.1667, 0.1667, 0.2255], ["N", 0.3333, 0.5, 0.2255], ["N", 0.5, 0.8333, 0.2255], ["N", 0.5, 0.3333, 0.2255], ["N", 0.6667, 0.6667, 0.2255], ["N", 0.8333, 1.0, 0.2255], ["N", 0.6667, 0.1667, 0.2255], ["N", 0.8333, 0.5, 0.2255], ["N", 0.0, 0.8333, 0.2255], ["N", 1.0, 0.3333, 0.2255], ["H", 0.3333, 1.0, 0.2464], ["H", 0.1667, 0.1667, 0.2464], ["H", 0.3333, 0.5, 0.2464], ["H", 0.5, 0.8333, 0.2464], ["H", 0.6667, 0.6667, 0.2464], ["H", 0.6667, 0.1667, 0.2464], ["H", 0.8333, 0.5, 0.2464], ["H", 0.0, 0.8333, 0.2464], ["H", 1.0, 0.3333, 0.2464], ["O", 0.6808, 0.7966, 0.6927], ["B", 0.2223, 0.7493, 0.7716], ["N", 0.0262, 0.9867, 0.6155], ["O", 0.761, 0.2303, 0.8492], ["B", 0.446, 0.8641, 0.6699], ["B", 0.0316, 0.4753, 0.7762], ["N", 0.7704, 0.4042, 0.8816], ["N", 0.9527, 0.805, 0.8155], ["O", 0.4519, 0.394, 0.8806], ["N", 0.4434, 0.7704, 0.6917], ["B", 0.8113, 0.3243, 0.6785], ["N", 0.3611, 0.3658, 0.9261], ["O", 0.4026, 0.4644, 0.6305], ["B", 0.8985, 0.8851, 0.6269], ["B", 0.2443, 0.6079, 0.751], ["O", 0.758, 0.8244, 0.7524], ["O", 0.6241, 0.8246, 0.6119], ["N", 0.929, 0.2273, 0.6176], ["N", 0.1858, 0.234, 0.7652], ["B", 0.6249, 0.7839, 0.802], ["N", 0.2653, 0.0116, 0.862], ["B", 0.3049, 0.6443, 0.6975], ["N", 0.1177, 0.1162, 0.8482], ["N", 0.2784, 0.5744, 0.7233], ["B", 0.0019, 0.1161, 0.8546], ["B", 0.6553, 0.6891, 0.7452], ["N", 0.5938, 0.3795, 0.9198], ["N", 0.2417, 0.0564, 0.6498], ["O", 0.7688, 0.7811, 0.8455], ["B", 0.1941, 0.6933, 0.6614], ["B", 0.6998, 0.8708, 0.9366], ["B", 0.8068, 0.9981, 0.8912], ["N", 0.4963, 0.6917, 0.8007], ["B", 0.1855, 0.3658, 0.7679], ["B", 0.7973, 0.3456, 0.7832], ["N", 0.6207, 0.8351, 0.9597], ["B", 0.011, 0.7091, 0.9503], ["O", 0.8304, 0.2393, 0.9647], ["N", 0.9168, 0.6018, 0.8493], ["B", 0.2703, 0.0427, 0.7161], ["N", 0.5483, 0.0079, 0.6613], ["B", 0.3883, 0.5726, 0.7378], ["N", 0.2664, 0.076, 0.7447], ["B", 0.252, 0.036, 0.6786], ["B", 0.9157, 0.2143, 0.7735], ["B", 0.0091, 0.2562, 0.8928], ["B", 0.5533, 0.752, 0.7047], ["N", 0.2871, 0.2026, 0.9659], ["B", 0.5831, 0.313, 0.63], ["N", 0.4684, 0.8134, 0.8877], ["N", 0.6939, 0.3918, 0.6112], ["B", 0.8064, 0.5363, 0.8684], ["B", 0.9456, 0.7019, 0.8325], ["N", 0.9416, 0.6031, 0.6053], ["B", 0.6995, 0.3534, 0.9068], ["N", 0.5434, 0.6419, 0.8672], ["N", 0.0553, 0.9687, 0.7732], ["O", 0.1336, 0.786, 0.9643], ["O", 0.5354, 0.0037, 0.9651], ["O", 0.19, 0.4094, 0.6097], ["O", 0.9223, 0.4568, 0.7922], ["N", 0.7684, 0.9147, 0.9143], ["O", 0.517, 0.4212, 0.964], ["B", 0.3725, 0.8711, 0.8872], ["O", 0.8185, 0.5363, 0.6493], ["O", 0.88, 0.6542, 0.962], ["N", 0.9367, 0.4565, 0.6805], ["B", 0.1768, 0.9651, 0.7631], ["N", 0.4624, 0.9215, 0.6132], ["B", 0.567, 0.9493, 0.8753], ["B", 0.5437, 0.4434, 0.7295], ["B", 0.1488, 0.7026, 0.9117], ["N", 0.7695, 0.8699, 0.8007], ["N", 0.3133, 0.5134, 0.7658], ["B", 0.6562, 0.1448, 0.6702], ["B", 0.9387, 0.5599, 0.6618], ["N", 0.0492, 0.3508, 0.7728], ["B", 0.6974, 0.7634, 0.6281], ["N", 0.0645, 0.666, 0.65], ["O", 0.0238, 0.6769, 0.9235], ["B", 0.3831, 0.997, 0.8498], ["N", 0.6476, 0.5543, 0.7491], ["B", 0.681, 0.4742, 0.7658], ["B", 0.595, 0.3622, 0.6777], ["N", 0.2115, 0.8704, 0.7794], ["N", 0.5017, 0.1595, 0.6283], ["N", 0.716, 0.0124, 0.8716], ["B", 0.4863, 0.7957, 0.6136], ["B", 0.708, 0.7713, 0.6667], ["B", 0.0639, 0.6997, 0.6217], ["N", 0.231, 0.8288, 0.8957], ["B", 0.0552, 0.1004, 0.7692], ["B", 0.3132, 0.8479, 0.625], ["N", 0.5315, 0.6703, 0.7301], ["B", 0.1551, 0.1059, 0.9515], ["N", 0.2867, 0.1614, 0.6096], ["B", 0.2863, 0.9506, 0.8058], ["O", 0.3872, 0.7898, 0.9441], ["B", 0.8209, 0.9257, 0.7724], ["B", 0.2182, 0.5026, 0.9016], ["O", 0.8054, 0.7663, 0.6094], ["B", 0.4715, 0.3814, 0.9077], ["N", 0.6627, 0.2747, 0.68], ["N", 0.33, 0.5457, 0.883], ["B", 0.0587, 0.0492, 0.9011], ["B", 0.7905, 0.1227, 0.8514], ["B", 0.5264, 0.504, 0.645], ["B", 0.1642, 0.0616, 0.6255], ["B", 0.1958, 0.054, 0.842], ["B", 0.8328, 0.822, 0.8207], ["B", 0.8259, 0.3187, 0.8705], ["N", 0.9648, 0.1009, 0.887], ["B", 0.2139, 0.2846, 0.9169], ["O", 0.0694, 0.9355, 0.8941], ["N", 0.0535, 0.3466, 0.6549], ["N", 0.4702, 0.9997, 0.8727], ["B", 0.7515, 0.2738, 0.95], ["B", 0.684, 0.6749, 0.8629], ["B", 0.4501, 0.6863, 0.8788], ["N", 0.6901, 0.3763, 0.7778], ["B", 0.3894, 0.6548, 0.7816], ["B", 0.0697, 0.3346, 0.6257], ["B", 0.3321, 0.5201, 0.6183], ["O", 0.7255, 0.5936, 0.8761], ["B", 0.1869, 0.9283, 0.8845], ["N", 0.1988, 0.9256, 0.6985], ["N", 0.1193, 0.6034, 0.7629], ["N", 0.8054, 0.1965, 0.6677], ["B", 0.8164, 0.5106, 0.6214], ["N", 0.8091, 0.8751, 0.6488], ["N", 0.1994, 0.0075, 0.8148], ["N", 0.9169, 0.0824, 0.7697], ["N", 0.1974, 0.6017, 0.9182], ["N", 0.3205, 0.8122, 0.6531], ["O", 0.7949, 0.22, 0.7777], ["N", 0.1968, 0.5884, 0.6777], ["N", 0.5589, 0.4159, 0.7014], ["O", 0.2639, 0.5725, 0.9659], ["O", 0.9072, 0.1365, 0.8394], ["B", 0.6027, 0.3855, 0.9487], ["N", 0.5478, 0.3845, 0.6516], ["B", 0.5156, 0.0386, 0.6342], ["N", 0.3449, 0.1596, 0.6965], ["N", 0.3918, 0.9601, 0.8228], ["O", 0.7409, 0.2746, 0.9226], ["B", 0.0672, 0.4564, 0.6727], ["B", 0.4186, 0.292, 0.707], ["N", 0.1424, 0.1372, 0.9232], ["B", 0.512, 0.8784, 0.9556], ["N", 0.3496, 0.744, 0.7679], ["O", 0.9332, 0.3141, 0.8839], ["B", 0.2835, 0.6509, 0.943], ["B", 0.3561, 0.1325, 0.6308], ["N", 0.3702, 0.6579, 0.6106], ["N", 0.1906, 0.8072, 0.6101], ["B", 0.9084, 0.2336, 0.6473], ["B", 0.3798, 0.3256, 0.9525], ["B", 0.0724, 0.9191, 0.8003], ["O", 0.677, 0.3369, 0.9639], ["N", 0.6188, 0.6513, 0.6492], ["B", 0.4331, 0.5054, 0.8751], ["N", 0.4015, 0.3334, 0.7351], ["N", 0.1399, 0.3462, 0.9054], ["B", 0.2901, 0.2177, 0.7499], ["O", 0.043, 0.0053, 0.9648]]}, "structure_after_r2scan": {"lattice_angstrom": [[9.567, 5.524, 0.0], [-9.567, 5.524, 0.0], [0.0, 0.0, 48.904]], "sites_fractional": [["Ga", 0.9934, 0.5165, 0.5732], ["Ga", 0.1747, 0.8381, 0.5725], ["Ga", 0.0075, 0.0014, 0.5762], ["Ga", 0.1685, 0.3387, 0.5707], ["Ga", 0.3313, 0.6667, 0.5708], ["Ga", 0.3293, 0.1689, 0.5734], ["Ga", 0.5028, 0.4985, 0.5719], ["Ga", 0.6707, 0.8357, 0.5714], ["Ga", 0.4996, 0.9997, 0.574], ["Ga", 0.6715, 0.3374, 0.5736], ["Ga", 0.8447, 0.6718, 0.5754], ["Ga", 0.8527, 0.1797, 0.5799], ["N", 0.1675, 0.6673, 0.5589], ["N", 0.3392, 0.0061, 0.56], ["N", 0.1617, 0.1698, 0.5597], ["N", 0.3381, 0.5014, 0.5593], ["N", 0.502, 0.8347, 0.5594], ["N", 0.5001, 0.3322, 0.5607], ["N", 0.6687, 0.666, 0.5611], ["N", 0.8397, 0.0064, 0.5632], ["N", 0.6748, 0.1667, 0.5642], ["N", 0.8268, 0.5012, 0.5576], ["N", 0.0059, 0.837, 0.5605], ["N", 0.003, 0.3466, 0.5618], ["Ga", 0.1659, 0.6662, 0.5198], ["Ga", 0.3342, 0.0006, 0.5205], ["Ga", 0.1654, 0.166, 0.5203], ["Ga", 0.3341, 0.5001, 0.5196], ["Ga", 0.5004, 0.8341, 0.5199], ["Ga", 0.5003, 0.3327, 0.5207], ["Ga", 0.6677, 0.6661, 0.5207], ["Ga", 0.836, 0.0028, 0.5219], ["Ga", 0.6688, 0.1667, 0.5222], ["Ga", 0.8324, 0.5004, 0.5195], ["Ga", 0.0002, 0.8335, 0.521], ["Ga", 0.999, 0.3351, 0.5213], ["N", 0.0, 0.5, 0.5075], ["N", 0.1667, 0.8333, 0.5075], ["N", 0.0, 0.0, 0.5075], ["N", 0.1667, 0.3333, 0.5075], ["N", 0.3333, 0.6667, 0.5075], ["N", 0.3333, 0.1667, 0.5075], ["N", 0.5, 0.5, 0.5075], ["N", 0.6667, 0.8333, 0.5075], ["N", 0.5, 0.0, 0.5075], ["N", 0.6667, 0.3333, 0.5075], ["N", 0.8333, 0.6667, 0.5075], ["N", 0.8333, 0.1667, 0.5075], ["Ga", 0.0, 0.5, 0.4675], ["Ga", 0.1667, 0.8333, 0.4675], ["Ga", 0.0, 0.0, 0.4675], ["Ga", 0.1667, 0.3333, 0.4675], ["Ga", 0.3333, 0.6667, 0.4675], ["Ga", 0.3333, 0.1667, 0.4675], ["Ga", 0.5, 0.5, 0.4675], ["Ga", 0.6667, 0.8333, 0.4675], ["Ga", 0.5, 0.0, 0.4675], ["Ga", 0.6667, 0.3333, 0.4675], ["Ga", 0.8333, 0.6667, 0.4675], ["Ga", 0.8333, 0.1667, 0.4675], ["N", 0.1667, 0.6667, 0.4544], ["N", 0.3333, 1.0, 0.4544], ["N", 0.1667, 0.1667, 0.4544], ["N", 0.3333, 0.5, 0.4544], ["N", 0.5, 0.8333, 0.4544], ["N", 0.5, 0.3333, 0.4544], ["N", 0.6667, 0.6667, 0.4544], ["N", 0.8333, 1.0, 0.4544], ["N", 0.6667, 0.1667, 0.4544], ["N", 0.8333, 0.5, 0.4544], ["N", 0.0, 0.8333, 0.4544], ["N", 1.0, 0.3333, 0.4544], ["Ga", 0.1667, 0.6667, 0.4144], ["Ga", 0.3333, 1.0, 0.4144], ["Ga", 0.1667, 0.1667, 0.4144], ["Ga", 0.3333, 0.5, 0.4144], ["Ga", 0.5, 0.8333, 0.4144], ["Ga", 0.5, 0.3333, 0.4144], ["Ga", 0.6667, 0.6667, 0.4144], ["Ga", 0.8333, 1.0, 0.4144], ["Ga", 0.6667, 0.1667, 0.4144], ["Ga", 0.8333, 0.5, 0.4144], ["Ga", 0.0, 0.8333, 0.4144], ["Ga", 1.0, 0.3333, 0.4144], ["N", 0.0, 0.5, 0.4013], ["N", 0.1667, 0.8333, 0.4013], ["N", 0.0, 0.0, 0.4013], ["N", 0.1667, 0.3333, 0.4013], ["N", 0.3333, 0.6667, 0.4013], ["N", 0.3333, 0.1667, 0.4013], ["N", 0.5, 0.5, 0.4013], ["N", 0.6667, 0.8333, 0.4013], ["N", 0.5, 0.0, 0.4013], ["N", 0.6667, 0.3333, 0.4013], ["N", 0.8333, 0.6667, 0.4013], ["N", 0.8333, 0.1667, 0.4013], ["Ga", 0.0, 0.5, 0.3613], ["Ga", 0.1667, 0.8333, 0.3613], ["Ga", 0.0, 0.0, 0.3613], ["Ga", 0.1667, 0.3333, 0.3613], ["Ga", 0.3333, 0.6667, 0.3613], ["Ga", 0.3333, 0.1667, 0.3613], ["Ga", 0.5, 0.5, 0.3613], ["Ga", 0.6667, 0.8333, 0.3613], ["Ga", 0.5, 0.0, 0.3613], ["Ga", 0.6667, 0.3333, 0.3613], ["Ga", 0.8333, 0.6667, 0.3613], ["Ga", 0.8333, 0.1667, 0.3613], ["N", 0.1667, 0.6667, 0.3482], ["N", 0.3333, 1.0, 0.3482], ["N", 0.1667, 0.1667, 0.3482], ["N", 0.3333, 0.5, 0.3482], ["N", 0.5, 0.8333, 0.3482], ["N", 0.5, 0.3333, 0.3482], ["N", 0.6667, 0.6667, 0.3482], ["N", 0.8333, 1.0, 0.3482], ["N", 0.6667, 0.1667, 0.3482], ["N", 0.8333, 0.5, 0.3482], ["N", 0.0, 0.8333, 0.3482], ["N", 1.0, 0.3333, 0.3482], ["H", 0.3333, 1.0, 0.3274], ["H", 0.1667, 0.1667, 0.3274], ["H", 0.3333, 0.5, 0.3274], ["H", 0.5, 0.8333, 0.3274], ["H", 0.6667, 0.6667, 0.3274], ["H", 0.6667, 0.1667, 0.3274], ["H", 0.8333, 0.5, 0.3274], ["H", 0.0, 0.8333, 0.3274], ["H", 1.0, 0.3333, 0.3274], ["Ga", 0.0223, 0.5061, 1.0], ["Ga", 0.1597, 0.8292, 0.0004], ["Ga", 0.0029, 0.0015, 0.0012], ["Ga", 0.1787, 0.331, 0.0005], ["Ga", 0.3299, 0.6637, 0.9995], ["Ga", 0.3237, 0.1739, 0.0017], ["Ga", 0.5106, 0.5002, 0.0038], ["Ga", 0.6619, 0.8356, 0.9972], ["Ga", 0.4972, 0.0004, 0.9999], ["Ga", 0.6721, 0.3352, 0.0036], ["Ga", 0.8425, 0.6694, 0.9984], ["Ga", 0.8317, 0.1745, 0.9982], ["N", 0.1737, 0.6722, 0.0152], ["N", 0.3286, 0.0034, 0.0107], ["N", 0.1597, 0.1639, 0.0172], ["N", 0.3426, 0.5012, 0.0126], ["N", 0.4974, 0.8319, 0.0132], ["N", 0.5025, 0.3303, 0.0148], ["N", 0.6745, 0.672, 0.0113], ["N", 0.8316, 0.0039, 0.0101], ["N", 0.6645, 0.1652, 0.0137], ["N", 0.8452, 0.5016, 0.012], ["N", 0.9979, 0.8342, 0.0141], ["N", 0.0078, 0.3323, 0.0115], ["Ga", 0.1676, 0.6674, 0.0541], ["Ga", 0.3324, 0.0, 0.0524], ["Ga", 0.1652, 0.166, 0.0552], ["Ga", 0.3337, 0.5004, 0.0533], ["Ga", 0.4996, 0.8327, 0.0528], ["Ga", 0.4997, 0.3319, 0.0545], ["Ga", 0.6693, 0.6693, 0.0527], ["Ga", 0.833, 0.0006, 0.0519], ["Ga", 0.6662, 0.1653, 0.0535], ["Ga", 0.8364, 0.5017, 0.0529], ["Ga", 0.9998, 0.8337, 0.0534], ["Ga", 0.0008, 0.3327, 0.0526], ["N", 0.0, 0.5, 0.0662], ["N", 0.1667, 0.8333, 0.0662], ["N", 0.0, 0.0, 0.0662], ["N", 0.1667, 0.3333, 0.0662], ["N", 0.3333, 0.6667, 0.0662], ["N", 0.3333, 0.1667, 0.0662], ["N", 0.5, 0.5, 0.0662], ["N", 0.6667, 0.8333, 0.0662], ["N", 0.5, 0.0, 0.0662], ["N", 0.6667, 0.3333, 0.0662], ["N", 0.8333, 0.6667, 0.0662], ["N", 0.8333, 0.1667, 0.0662], ["Ga", 0.0, 0.5, 0.1062], ["Ga", 0.1667, 0.8333, 0.1062], ["Ga", 0.0, 0.0, 0.1062], ["Ga", 0.1667, 0.3333, 0.1062], ["Ga", 0.3333, 0.6667, 0.1062], ["Ga", 0.3333, 0.1667, 0.1062], ["Ga", 0.5, 0.5, 0.1062], ["Ga", 0.6667, 0.8333, 0.1062], ["Ga", 0.5, 0.0, 0.1062], ["Ga", 0.6667, 0.3333, 0.1062], ["Ga", 0.8333, 0.6667, 0.1062], ["Ga", 0.8333, 0.1667, 0.1062], ["N", 0.1667, 0.6667, 0.1193], ["N", 0.3333, 1.0, 0.1193], ["N", 0.1667, 0.1667, 0.1193], ["N", 0.3333, 0.5, 0.1193], ["N", 0.5, 0.8333, 0.1193], ["N", 0.5, 0.3333, 0.1193], ["N", 0.6667, 0.6667, 0.1193], ["N", 0.8333, 1.0, 0.1193], ["N", 0.6667, 0.1667, 0.1193], ["N", 0.8333, 0.5, 0.1193], ["N", 0.0, 0.8333, 0.1193], ["N", 1.0, 0.3333, 0.1193], ["Ga", 0.1667, 0.6667, 0.1593], ["Ga", 0.3333, 1.0, 0.1593], ["Ga", 0.1667, 0.1667, 0.1593], ["Ga", 0.3333, 0.5, 0.1593], ["Ga", 0.5, 0.8333, 0.1593], ["Ga", 0.5, 0.3333, 0.1593], ["Ga", 0.6667, 0.6667, 0.1593], ["Ga", 0.8333, 1.0, 0.1593], ["Ga", 0.6667, 0.1667, 0.1593], ["Ga", 0.8333, 0.5, 0.1593], ["Ga", 0.0, 0.8333, 0.1593], ["Ga", 1.0, 0.3333, 0.1593], ["N", 0.0, 0.5, 0.1724], ["N", 0.1667, 0.8333, 0.1724], ["N", 0.0, 0.0, 0.1724], ["N", 0.1667, 0.3333, 0.1724], ["N", 0.3333, 0.6667, 0.1724], ["N", 0.3333, 0.1667, 0.1724], ["N", 0.5, 0.5, 0.1724], ["N", 0.6667, 0.8333, 0.1724], ["N", 0.5, 0.0, 0.1724], ["N", 0.6667, 0.3333, 0.1724], ["N", 0.8333, 0.6667, 0.1724], ["N", 0.8333, 0.1667, 0.1724], ["Ga", 0.0, 0.5, 0.2124], ["Ga", 0.1667, 0.8333, 0.2124], ["Ga", 0.0, 0.0, 0.2124], ["Ga", 0.1667, 0.3333, 0.2124], ["Ga", 0.3333, 0.6667, 0.2124], ["Ga", 0.3333, 0.1667, 0.2124], ["Ga", 0.5, 0.5, 0.2124], ["Ga", 0.6667, 0.8333, 0.2124], ["Ga", 0.5, 0.0, 0.2124], ["Ga", 0.6667, 0.3333, 0.2124], ["Ga", 0.8333, 0.6667, 0.2124], ["Ga", 0.8333, 0.1667, 0.2124], ["N", 0.1667, 0.6667, 0.2255], ["N", 0.3333, 1.0, 0.2255], ["N", 0.1667, 0.1667, 0.2255], ["N", 0.3333, 0.5, 0.2255], ["N", 0.5, 0.8333, 0.2255], ["N", 0.5, 0.3333, 0.2255], ["N", 0.6667, 0.6667, 0.2255], ["N", 0.8333, 1.0, 0.2255], ["N", 0.6667, 0.1667, 0.2255], ["N", 0.8333, 0.5, 0.2255], ["N", 0.0, 0.8333, 0.2255], ["N", 1.0, 0.3333, 0.2255], ["H", 0.3333, 1.0, 0.2464], ["H", 0.1667, 0.1667, 0.2464], ["H", 0.3333, 0.5, 0.2464], ["H", 0.5, 0.8333, 0.2464], ["H", 0.6667, 0.6667, 0.2464], ["H", 0.6667, 0.1667, 0.2464], ["H", 0.8333, 0.5, 0.2464], ["H", 0.0, 0.8333, 0.2464], ["H", 1.0, 0.3333, 0.2464], ["O", 0.6795, 0.8039, 0.6915], ["B", 0.2314, 0.7482, 0.7702], ["N", 0.0273, 0.9846, 0.6151], ["O", 0.7551, 0.2512, 0.852], ["B", 0.4466, 0.8703, 0.6697], ["B", 0.0322, 0.4735, 0.7742], ["N", 0.7769, 0.437, 0.8824], ["N", 0.9176, 0.8107, 0.8134], ["O", 0.4628, 0.4447, 0.8819], ["N", 0.4434, 0.7748, 0.6909], ["B", 0.8107, 0.3343, 0.6765], ["N", 0.3668, 0.394, 0.9268], ["O", 0.4544, 0.4906, 0.6143], ["B", 0.8988, 0.8839, 0.6265], ["B", 0.2463, 0.601, 0.7499], ["O", 0.7489, 0.8207, 0.7534], ["O", 0.6236, 0.8271, 0.611], ["N", 0.9396, 0.2364, 0.6165], ["N", 0.1792, 0.2261, 0.7617], ["B", 0.5994, 0.7807, 0.8028], ["N", 0.2552, 0.0162, 0.8627], ["B", 0.304, 0.6497, 0.6967], ["N", 0.077, 0.0844, 0.8441], ["N", 0.2777, 0.5705, 0.721], ["B", 0.9871, 0.1178, 0.8541], ["B", 0.6502, 0.6868, 0.7447], ["N", 0.5963, 0.4043, 0.92], ["N", 0.2436, 0.052, 0.6488], ["O", 0.7501, 0.8064, 0.8465], ["B", 0.1912, 0.7125, 0.6631], ["B", 0.7096, 0.8935, 0.938], ["B", 0.8193, 0.0349, 0.8951], ["N", 0.4789, 0.6688, 0.8028], ["B", 0.181, 0.3581, 0.7652], ["B", 0.7973, 0.3444, 0.7814], ["N", 0.6166, 0.8391, 0.959], ["B", 0.9857, 0.7064, 0.9504], ["O", 0.8199, 0.2406, 0.9633], ["N", 0.9143, 0.6283, 0.8491], ["B", 0.277, 0.0363, 0.7148], ["N", 0.5508, 0.0139, 0.6604], ["B", 0.3864, 0.5682, 0.7357], ["N", 0.2635, 0.0673, 0.7427], ["B", 0.2622, 0.0324, 0.6776], ["B", 0.914, 0.2117, 0.7722], ["B", 0.0172, 0.2886, 0.8923], ["B", 0.5515, 0.7549, 0.7042], ["N", 0.27, 0.2574, 0.9698], ["B", 0.5832, 0.3138, 0.6288], ["N", 0.4857, 0.8637, 0.904], ["N", 0.697, 0.3945, 0.6105], ["B", 0.813, 0.5714, 0.8698], ["B", 0.9282, 0.7206, 0.8316], ["N", 0.9457, 0.603, 0.6053], ["B", 0.7034, 0.3812, 0.9068], ["N", 0.568, 0.7031, 0.8797], ["N", 0.0603, 0.9683, 0.7724], ["O", 0.1014, 0.7443, 0.967], ["O", 0.5093, 0.9903, 0.9622], ["O", 0.2061, 0.407, 0.6102], ["O", 0.9225, 0.4559, 0.7901], ["N", 0.7949, 0.9524, 0.918], ["O", 0.5186, 0.4376, 0.9647], ["B", 0.3762, 0.8996, 0.8945], ["O", 0.8158, 0.5453, 0.6484], ["O", 0.8556, 0.6653, 0.961], ["N", 0.9351, 0.4657, 0.6787], ["B", 0.1802, 0.9607, 0.7627], ["N", 0.4626, 0.9242, 0.6125], ["B", 0.5723, 0.9815, 0.8836], ["B", 0.5406, 0.4417, 0.7284], ["B", 0.143, 0.7285, 0.9152], ["N", 0.7397, 0.8817, 0.8007], ["N", 0.311, 0.5061, 0.7632], ["B", 0.6582, 0.1521, 0.669], ["B", 0.9367, 0.573, 0.6618], ["N", 0.0467, 0.3466, 0.7702], ["B", 0.6968, 0.7665, 0.6274], ["N", 0.0616, 0.6852, 0.6509], ["O", 0.0098, 0.6999, 0.9232], ["B", 0.3693, 0.9937, 0.8512], ["N", 0.6435, 0.5518, 0.7477], ["B", 0.6806, 0.4745, 0.7648], ["B", 0.5906, 0.3673, 0.6762], ["N", 0.2246, 0.8716, 0.7775], ["N", 0.5016, 0.1614, 0.6263], ["N", 0.7183, 0.0443, 0.8776], ["B", 0.4857, 0.7991, 0.6135], ["B", 0.7052, 0.7735, 0.6663], ["B", 0.0647, 0.706, 0.6221], ["N", 0.2326, 0.8568, 0.9011], ["B", 0.0497, 0.0926, 0.7669], ["B", 0.313, 0.8523, 0.6251], ["N", 0.53, 0.6693, 0.7285], ["B", 0.1534, 0.1401, 0.953], ["N", 0.2862, 0.1672, 0.6096], ["B", 0.2697, 0.9331, 0.8058], ["O", 0.3611, 0.7445, 0.9596], ["B", 0.7992, 0.927, 0.7725], ["B", 0.2207, 0.5354, 0.9048], ["O", 0.804, 0.7664, 0.6084], ["B", 0.4808, 0.4183, 0.9083], ["N", 0.6615, 0.2823, 0.6775], ["N", 0.346, 0.5993, 0.8902], ["B", 0.061, 0.0784, 0.9032], ["B", 0.7844, 0.144, 0.855], ["B", 0.5412, 0.5111, 0.6403], ["B", 0.1654, 0.0616, 0.6255], ["B", 0.1687, 0.0327, 0.8418], ["B", 0.8072, 0.8381, 0.8209], ["B", 0.8303, 0.3489, 0.8712], ["N", 0.9744, 0.1331, 0.8877], ["B", 0.2199, 0.317, 0.9176], ["O", 0.0744, 0.9666, 0.8969], ["N", 0.0579, 0.3613, 0.6539], ["N", 0.4607, 0.0002, 0.874], ["B", 0.7481, 0.2849, 0.9488], ["B", 0.6974, 0.7207, 0.8687], ["B", 0.4714, 0.7395, 0.8921], ["N", 0.6892, 0.3743, 0.7759], ["B", 0.3862, 0.6432, 0.7811], ["B", 0.0804, 0.3432, 0.6258], ["B", 0.3479, 0.5264, 0.6138], ["O", 0.7418, 0.6368, 0.8796], ["B", 0.1863, 0.9506, 0.8872], ["N", 0.2204, 0.9197, 0.6963], ["N", 0.123, 0.6023, 0.7612], ["N", 0.8071, 0.2073, 0.6655], ["B", 0.8179, 0.5137, 0.6212], ["N", 0.808, 0.8743, 0.6478], ["N", 0.1709, 0.9741, 0.8158], ["N", 0.9116, 0.077, 0.7687], ["N", 0.1809, 0.6195, 0.9226], ["N", 0.3213, 0.82, 0.6527], ["O", 0.793, 0.2179, 0.7757], ["N", 0.1933, 0.6017, 0.6775], ["N", 0.554, 0.4192, 0.6994], ["O", 0.1847, 0.5286, 0.9704], ["O", 0.8928, 0.1482, 0.8414], ["B", 0.6041, 0.4037, 0.9487], ["N", 0.543, 0.3872, 0.6489], ["B", 0.5158, 0.0415, 0.6337], ["N", 0.3474, 0.157, 0.6949], ["N", 0.3723, 0.9501, 0.8247], ["O", 0.7397, 0.2935, 0.9216], ["B", 0.0684, 0.47, 0.6723], ["B", 0.4205, 0.2873, 0.7064], ["N", 0.1461, 0.1705, 0.925], ["B", 0.4963, 0.8652, 0.9557], ["N", 0.3556, 0.7371, 0.7668], ["O", 0.9448, 0.3497, 0.8832], ["B", 0.2328, 0.6283, 0.9498], ["B", 0.3565, 0.1344, 0.6303], ["N", 0.3683, 0.6613, 0.61], ["N", 0.1911, 0.8094, 0.6096], ["B", 0.9138, 0.2461, 0.6463], ["B", 0.3793, 0.3636, 0.9537], ["B", 0.0455, 0.9193, 0.8001], ["O", 0.674, 0.3475, 0.9634], ["N", 0.613, 0.6538, 0.6481], ["B", 0.4511, 0.5637, 0.8815], ["N", 0.4034, 0.3254, 0.7343], ["N", 0.1487, 0.3787, 0.9052], ["B", 0.2867, 0.2096, 0.748], ["O", 0.0602, 0.0205, 0.9654]]}, "definitions": "The barrier for holes is the channel's valence edge less the insulator's, and that for electrons is the insulator's conduction edge less the channel's. By our own rule, the glass's valence edge passes over one filled level for every 20 anions, which in oxides usually puts it 0.2 to 0.7 eV under the highest, and with nitrogen can put it further. Its conduction edge passes over up to as many empty levels that are spread over fewer than ten atoms.", "notes_on_the_results": {"why_null": "Most of this design's stacks have no gap, so charge can cross their interfaces and pin the line-up. The mean barriers are left null, as are those of each stack with no gap."}, "run_times": ["r²SCAN and HSE06 on the channel's crystal (4 atoms): 11 s on 16 vCPUs (Intel Xeon).", "melt, quench and vibrations of the glass with PET-MAD, 6 runs (150 atoms): 3,141 to 7,347 s each on 4 vCPUs (AMD EPYC).", "r²SCAN relaxation of the glass in the DFT code, 6 runs (150 atoms): 185 to 853 s each on 16 vCPUs (AMD EPYC, Intel Xeon).", "levels of the glass in the DFT code, once with HSE06 and twice with dielectric-dependent PBE0, 6 runs (150 atoms): 237 to 1,122 s each on 16 vCPUs (AMD EPYC, Intel Xeon).", "melt and quench of the insulator on the channel with PET-MAD, 10 runs (333 atoms): 747 to 1,973 s each on 16 vCPUs (AMD EPYC, Intel Xeon).", "r²SCAN relaxation of the stack in the DFT code, 10 runs (423 atoms): 616 to 1,355 s each on 16 vCPUs (Intel Xeon)."]}